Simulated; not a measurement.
{"material": "Im-3m Ta(111) on Cmmm BiTi₈O₇(010)", "family": "joints between two conductors", "design": {"substrate": "BiTi8O7", "film": "Ta", "fit": 1}, "method": "One abrupt interface between two stoichiometric slabs in vacuum, at 0 K, with the film strained to the substrate. Indices are on the axes of each space group's standard setting. Each crystal was relaxed beforehand in r²SCAN+rVV10 in VASP. The learned potential PET-MAD ranked its faces and endings, and with D3 chose the arrangement, and but for magnetic metals and some other magnets set the film's thinning and inner displacements and each slab's far face, which DFT holds as they are. r²SCAN+rVV10 in our DFT code (PAW, 480 eV, dipole correction) relaxed up to 6 Å on each side of the interface, and the same atoms of each slab alone, for up to three pairs of endings. The values are those of the pair with the highest work of separation less the cost of its two cuts, which is the potential's less what the bare slabs gain in DFT.", "check_against_measurements": {"summary": "The works were compared with published values for 30 pairs. The 6 pairs of solid elements, whose values rest on estimated surface energies, were 0.27 J/m² off (root mean square), but the 24 of a metal on a carbide, nitride or boride, mostly measured as liquid drops and then raised by 28% (the median by which the solid metals' calculated surface energies exceed their liquids' measured surface tensions), were 1.3 J/m² too high on average, and their differences hardly beat predicting none (1.15 against 1.26 J/m²). The work functions of 41 faces, nearly all of elements, were 0.31 eV off, and 0.11 eV too low on average. Works between other compounds, and the distance, are unchecked. About a fifth of the library was added after this comparison: most of its magnets, ordered alloys and semimetals, every crystal of over 24 atoms, and those with Pr, Nd or a noble gas.", "properties": {"work of separation": {"bar": "missed, with an error in a change of 1.18 J/m², against a bar of 0.45 and 1.44 for predicting no change", "least_change_taken_as_resolved": "1.45 J/m²"}, "contact potential": {"bar": "missed, with an error in a change of 0.41 eV, against a bar of 0.30 and 0.82 for predicting no change", "least_change_taken_as_resolved": "0.45 eV"}}}, "warnings": ["Nothing tests whether the two crystals would react, or whether this interface could be grown. Other faces, endings or oxygen contents can give very different values."], "substrate": {"formula": "BiTi8O7", "space_group": "Cmmm", "lattice_lengths_A": [7.797, 16.784, 3.012], "face": "(010)", "cells_in_the_ending": 1, "outer_planes_before_relaxing": "BiTi₂O, O₂ at 2.0 Å, Ti₂O at 2.9 Å", "bare_work_function_eV": 3.15}, "film": {"formula": "Ta", "space_group": "Im-3m", "lattice_lengths_A": [3.294, 3.294, 3.294], "face": "(111)", "cells_in_the_ending": 1, "outer_planes_before_relaxing": "Ta, Ta at 1.0 Å, Ta at 1.9 Å, Ta at 2.9 Å", "note": "The lattice lengths are the unstrained crystal's, and the bare levels the strained film's.", "bare_work_function_eV": 3.78}, "fit": "4 cells of Ta(111) on 3 of BiTi₈O₇(010), with [1-21] along [100], in 70.5 Å² and 148 atoms; the film is strained by −3.0% and −3.4% in the plane and +3.3% along its normal", "values": {"work_of_separation_J_per_m2": 2.71, "shortest_distance_across_A": 2.15, "contact_potential_eV": 0.63}, "standard_errors": {}, "definitions": {"work_of_separation_J_per_m2": "The energy to part the interface into two relaxed slabs, with the film still strained.", "shortest_distance_across_A": "The shortest distance between an atom of the substrate and one of the film.", "contact_potential_eV": "The film's work function less the substrate's, on the bare faces that join."}, "search": ["the learned potential PET-MAD, with D3's dispersion, relaxed 32 placings of 2 pairs of endings, and has a work of separation of 2.93 J/m² for this one", "BiTi₈O₇ ends, before relaxing and in one cell of its face, in BiTi₂O, O₂ at 2.0 Å, Ti₂O at 2.9 Å"], "other_endings": ["in the same DFT with BiTi₈O₇ ending in O₂, Ti₂O at 0.9 Å, Ti at 1.4 Å, Ti at 3.0 Å, which ranks 0.49 J/m² behind: contact potential −0.40 eV and work of separation 2.17 J/m² (its joined cell's furthest atom, of Ti, moved 0.48 Å)"], "bonding": "shortest distance across 2.15 Å (Ta–O, the film's atom first); contacts within 1.17 times their covalent radii and 0.7 Å of both atoms' shortest: Ta–O 2.8 per nm² at 2.15–2.17 Å, Ta–Ti 22.7 per nm² at 2.72–3.52 Å, Ta–Bi 7.1 per nm² at 2.74–3.34 Å", "structure": {"cell_A": [[0.0, 7.797, 0.0], [-9.036, 0.0, 0.0], [0.0, 0.0, 43.2]], "symbols": "O O Ti Ti O Ti Ti O Ti Ti O O Bi Ti Ti O O O Ti Ti O Ti Ti O Ti Ti O O Bi Ti Ti O O O Ti Ti O Ti Ti O Ti Ti O O Bi Ti Ti O O O Ti Ti O Ti Ti O Ti Ti O O Bi Ti Ti O O O Ti Ti O Ti Ti O Ti Ti O O Bi Ti Ti O O O Ti Ti O Ti Ti O Ti Ti O O Bi Ti Ti O Ta Ta Ta Ta Ta Ta Ta Ta Ta Ta Ta Ta Ta Ta Ta Ta Ta Ta Ta Ta Ta Ta Ta Ta Ta Ta Ta Ta Ta Ta Ta Ta Ta Ta Ta Ta Ta Ta Ta Ta Ta Ta Ta Ta Ta Ta Ta Ta Ta Ta Ta Ta", "substrate_atoms": 96, "positions_from_the_learned_potential_A": [[-4.51, 5.39, 7.5], [-4.52, 2.41, 7.5], [-6.02, 6.32, 8.31], [-6.02, 1.49, 8.31], [-4.52, 0.01, 8.4], [-4.52, 3.9, 8.71], [-4.52, 0.0, 10.39], [-4.52, 3.91, 10.74], [-6.02, 5.33, 10.85], [-6.02, 2.48, 10.85], [-4.51, 6.39, 11.76], [-4.51, 1.42, 11.76], [-6.02, 3.9, 13.76], [-4.52, 1.37, 13.76], [-4.52, 6.43, 13.76], [-6.02, 7.8, 13.76], [-4.52, 1.37, 15.77], [-4.52, 6.42, 15.77], [-6.02, 2.47, 16.63], [-6.02, 5.33, 16.63], [-4.52, 3.9, 16.73], [-4.52, 7.8, 17.19], [-4.52, 3.91, 18.78], [-4.49, 0.01, 19.15], [-6.01, 1.45, 19.28], [-6.0, 6.35, 19.25], [-4.51, 2.51, 20.2], [-4.52, 5.32, 20.11], [-6.02, 7.73, 21.96], [-4.56, 5.25, 23.01], [-4.55, 2.58, 22.3], [-6.06, 3.9, 22.28], [-1.5, 5.39, 7.5], [-1.5, 2.41, 7.5], [-3.01, 6.32, 8.31], [-3.01, 1.49, 8.31], [-1.5, 0.01, 8.4], [-1.5, 3.9, 8.71], [-1.51, 0.0, 10.39], [-1.5, 3.91, 10.74], [-3.01, 5.33, 10.85], [-3.01, 2.48, 10.85], [-1.5, 6.39, 11.76], [-1.5, 1.42, 11.76], [-3.01, 3.9, 13.76], [-1.51, 1.37, 13.76], [-1.51, 6.43, 13.76], [-3.01, 7.8, 13.76], [-1.51, 1.37, 15.77], [-1.51, 6.42, 15.77], [-3.01, 2.47, 16.63], [-3.01, 5.33, 16.63], [-1.51, 3.9, 16.73], [-1.51, 7.8, 17.19], [-1.52, 3.9, 18.74], [-1.55, 0.01, 19.13], [-3.02, 1.46, 19.27], [-3.03, 6.34, 19.28], [-1.54, 2.51, 20.12], [-1.55, 5.29, 20.13], [-2.91, 7.77, 22.3], [-1.45, 5.23, 22.2], [-1.39, 2.5, 22.15], [-3.01, 3.9, 22.28], [-7.53, 5.39, 7.5], [-7.53, 2.41, 7.5], [-9.03, 6.32, 8.31], [-9.03, 1.49, 8.31], [-7.53, 0.01, 8.4], [-7.53, 3.9, 8.71], [-7.53, 0.0, 10.39], [-7.53, 3.91, 10.74], [-9.03, 5.33, 10.85], [-9.03, 2.48, 10.85], [-7.53, 6.39, 11.76], [-7.53, 1.42, 11.76], [0.0, 3.9, 13.76], [-7.53, 1.37, 13.76], [-7.53, 6.43, 13.76], [0.0, 7.8, 13.76], [-7.53, 1.37, 15.77], [-7.53, 6.42, 15.77], [0.0, 2.47, 16.63], [0.0, 5.33, 16.63], [-7.53, 3.9, 16.73], [-7.53, 7.8, 17.19], [-7.52, 3.89, 18.73], [-7.51, 0.0, 19.12], [-0.0, 1.46, 19.25], [-0.01, 6.34, 19.24], [-7.51, 2.52, 20.12], [-7.49, 5.28, 20.1], [-8.98, 7.75, 21.7], [-7.61, 5.2, 22.12], [-7.66, 2.46, 22.17], [-0.01, 3.92, 21.86], [-2.41, 3.95, 35.7], [-4.67, 5.24, 34.89], [-2.41, 6.54, 34.1], [-0.15, 0.04, 32.99], [-4.67, 5.24, 32.06], [-2.41, 6.54, 31.06], [-2.41, 3.94, 30.08], [-4.67, 5.24, 29.12], [-2.41, 6.53, 28.1], [-2.39, 3.94, 27.21], [-4.68, 5.27, 26.13], [-2.45, 6.49, 25.11], [-2.5, 3.85, 24.37], [-6.93, 3.95, 35.7], [-0.15, 5.24, 34.89], [-6.92, 6.54, 34.1], [-4.67, 0.04, 32.99], [-0.15, 5.24, 32.06], [-6.93, 6.54, 31.06], [-6.93, 3.94, 30.08], [-0.15, 5.22, 29.09], [-6.94, 6.53, 28.1], [-6.94, 3.94, 27.2], [-0.14, 5.22, 25.97], [-6.93, 6.46, 25.08], [-6.7, 3.85, 24.36], [-4.67, 0.05, 35.7], [-6.93, 1.34, 34.89], [-4.67, 2.64, 34.1], [-2.41, 3.94, 32.99], [-6.93, 1.34, 32.06], [-4.67, 2.64, 31.06], [-4.67, 0.04, 30.08], [-6.94, 1.33, 29.12], [-4.67, 2.65, 28.17], [-4.67, 0.04, 27.23], [-6.97, 1.31, 26.09], [-4.63, 2.64, 25.37], [-4.76, 0.16, 24.51], [-0.15, 0.05, 35.7], [-2.41, 1.34, 34.89], [-0.15, 2.64, 34.1], [-6.93, 3.94, 32.99], [-2.41, 1.34, 32.06], [-0.15, 2.64, 31.06], [-0.15, 0.04, 30.08], [-2.4, 1.34, 29.12], [-0.14, 2.62, 28.08], [-0.15, 0.0, 27.16], [-2.36, 1.32, 26.11], [-0.12, 2.65, 25.04], [-0.18, 0.04, 24.43]], "relaxed_positions_A": [[-4.51, 5.39, 7.5], [-4.52, 2.41, 7.5], [-6.02, 6.32, 8.31], [-6.02, 1.49, 8.31], [-4.52, 0.01, 8.4], [-4.52, 3.9, 8.71], [-4.52, 0.0, 10.39], [-4.52, 3.91, 10.74], [-6.02, 5.33, 10.85], [-6.02, 2.48, 10.85], [-4.51, 6.39, 11.76], [-4.51, 1.42, 11.76], [-6.02, 3.9, 13.76], [-4.52, 1.37, 13.76], [-4.52, 6.43, 13.76], [-6.02, 7.8, 13.76], [-4.52, 1.37, 15.77], [-4.52, 6.42, 15.77], [-6.02, 2.47, 16.63], [-6.02, 5.33, 16.63], [-4.52, 3.9, 16.73], [-4.52, 7.8, 17.19], [-4.52, 3.91, 18.75], [-4.5, 0.01, 19.17], [-6.01, 1.45, 19.29], [-6.0, 6.33, 19.27], [-4.51, 2.52, 20.17], [-4.52, 5.29, 20.11], [-6.04, 7.73, 22.03], [-4.58, 5.26, 22.95], [-4.56, 2.58, 22.27], [-6.09, 3.9, 22.3], [-1.5, 5.39, 7.5], [-1.5, 2.41, 7.5], [-3.01, 6.32, 8.31], [-3.01, 1.49, 8.31], [-1.5, 0.01, 8.4], [-1.5, 3.9, 8.71], [-1.51, 0.0, 10.39], [-1.5, 3.91, 10.74], [-3.01, 5.33, 10.85], [-3.01, 2.48, 10.85], [-1.5, 6.39, 11.76], [-1.5, 1.42, 11.76], [-3.01, 3.9, 13.76], [-1.51, 1.37, 13.76], [-1.51, 6.43, 13.76], [-3.01, 7.8, 13.76], [-1.51, 1.37, 15.77], [-1.51, 6.42, 15.77], [-3.01, 2.47, 16.63], [-3.01, 5.33, 16.63], [-1.51, 3.9, 16.73], [-1.51, 7.8, 17.19], [-1.5, 3.9, 18.73], [-1.55, -0.0, 19.15], [-3.02, 1.46, 19.28], [-3.03, 6.33, 19.3], [-1.55, 2.5, 20.12], [-1.57, 5.29, 20.13], [-2.94, 7.77, 22.31], [-1.44, 5.25, 22.26], [-1.37, 2.53, 22.21], [-3.0, 3.88, 22.29], [-7.53, 5.39, 7.5], [-7.53, 2.41, 7.5], [-9.03, 6.32, 8.31], [-9.03, 1.49, 8.31], [-7.53, 0.01, 8.4], [-7.53, 3.9, 8.71], [-7.53, 0.0, 10.39], [-7.53, 3.91, 10.74], [-9.03, 5.33, 10.85], [-9.03, 2.48, 10.85], [-7.53, 6.39, 11.76], [-7.53, 1.42, 11.76], [0.0, 3.9, 13.76], [-7.53, 1.37, 13.76], [-7.53, 6.43, 13.76], [0.0, 7.8, 13.76], [-7.53, 1.37, 15.77], [-7.53, 6.42, 15.77], [0.0, 2.47, 16.63], [0.0, 5.33, 16.63], [-7.53, 3.9, 16.73], [-7.53, 7.8, 17.19], [-7.53, 3.89, 18.73], [-7.5, -0.0, 19.14], [-0.0, 1.46, 19.27], [-0.01, 6.33, 19.26], [-7.5, 2.5, 20.13], [-7.47, 5.28, 20.1], [-9.0, 7.75, 21.76], [-7.64, 5.22, 22.18], [-7.65, 2.47, 22.25], [-0.01, 3.92, 21.84], [-2.42, 4.07, 35.78], [-4.67, 5.36, 34.97], [-2.41, 6.66, 34.19], [-0.15, 0.17, 33.07], [-4.67, 5.36, 32.14], [-2.41, 6.66, 31.14], [-2.41, 4.06, 30.16], [-4.68, 5.39, 29.2], [-2.43, 6.68, 28.16], [-2.38, 4.11, 27.24], [-4.69, 5.45, 26.21], [-2.5, 6.61, 25.12], [-2.53, 3.94, 24.38], [-6.93, 4.07, 35.78], [-0.15, 5.36, 34.97], [-6.93, 6.66, 34.19], [-4.67, 0.17, 33.07], [-0.16, 5.36, 32.14], [-6.93, 6.66, 31.14], [-6.93, 4.06, 30.16], [-0.17, 5.36, 29.14], [-6.95, 6.68, 28.15], [-6.94, 4.1, 27.24], [-0.15, 5.38, 25.95], [-6.9, 6.62, 25.06], [-6.67, 3.92, 24.38], [-4.68, 0.17, 35.78], [-6.93, 1.46, 34.97], [-4.67, 2.76, 34.19], [-2.41, 4.06, 33.07], [-6.93, 1.46, 32.14], [-4.67, 2.76, 31.14], [-4.67, 0.16, 30.16], [-6.95, 1.47, 29.16], [-4.66, 2.78, 28.26], [-4.68, 0.2, 27.25], [-6.99, 1.45, 26.14], [-4.62, 2.85, 25.52], [-4.77, 0.44, 24.52], [-0.16, 0.17, 35.78], [-2.41, 1.46, 34.97], [-0.15, 2.76, 34.19], [-6.93, 4.06, 33.07], [-2.41, 1.46, 32.14], [-0.16, 2.76, 31.14], [-0.16, 0.16, 30.16], [-2.4, 1.48, 29.16], [-0.14, 2.76, 28.12], [-0.18, 0.14, 27.2], [-2.37, 1.46, 26.15], [-0.13, 2.79, 25.06], [-0.23, 0.15, 24.48]], "largest_force_eV_per_A": 0.064}, "run_times": ["structure search with the learned potential PET-MAD and D3 (148 atoms): 287 s on 16 vCPUs (AMD EPYC).", "r²SCAN+rVV10 relaxation of a slab in our DFT code, 5 runs (52 to 148 atoms): 27 to 697 s each on 16 vCPUs (AMD EPYC, Intel Xeon).", "r²SCAN+rVV10 single point of a slab in our DFT code, 5 runs (52 to 148 atoms): 22 to 417 s each on 16 vCPUs (AMD EPYC, Intel Xeon)."]}